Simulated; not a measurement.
{"material": "amorphous SiO₂/largely crystalline HfO₂ with an oxide layer of 50% Mg and 50% Sr, at 10.9×10¹⁴ cations/cm²", "family": "thinner and thicker dipole layers between amorphous silica and largely crystalline hafnia", "design": {"dopant": "Mg", "codopant": "Sr", "share": 50, "cations": 12}, "added_cations_1e14_per_cm2": {"Mg": 5.44, "Sr": 5.44}, "method": "Learned potentials made this structure. NEP89 quenched the two films, and PET-MAD relaxed them, and then, with every mass set to 25 u, melted the middle of the stack at 5000 K, held it at 3200 K for 4.5 ps, cooled it to 1400 K in 9 ps and then to 100 K, and relaxed it. r²SCAN at 500 eV (PAW, Γ point, dipole correction) then relaxed it for up to 12 steps, towards 0.12 eV/Å. Atoms tagged 0 stayed where the potentials put them, and those tagged 2 moved as one body. The undoped stacks' and crystalline oxides' values were calculated beforehand in the DFT code, with the same PAW files. A threshold shift is the vacuum step of a blank, which is the same stack with a layer of HfO₂, less this stack's. The blank's layer has as many cations as this one. What HSE06 adds to the blank is taken from a blank with eight. No cell was tested for whether bonds still join the silica to the hafnia.", "check_against_measurements": "At this dose the method failed its check. With La, Al and Y, mean shifts from the blank were 0.37 V off, where predicting no shift gives 0.29, though the three came out in the measured order. From the stack with no layer, which wasn't the check's zero, they were 0.20 V off. The measured values were interpolated or scaled from other doses, and the other elements and quantities are unchecked at this one. Measured with Mg alone, in other stacks: −0.2 V (Ritzenthaler et al., ICICDT 2015) and −0.5 V (Sato et al., VLSI Symposium 2008), both at unknown doses. Measured with Sr alone, in other stacks: the most negative of five caps of unknown dose (Kirsch et al., Applied Physics Letters, 2008), whose shifts were 0.25 to 0.6 V in size (Sivasubramani et al., VLSI Symposium 2007).", "limits": "There is no silicon channel, gate metal or fixed charge, and the layer was put at the interface by hand. The potentials have no explicit long-range electrostatics. PET-MAD's energies favour large dipoles more than r²SCAN's do, so it probably exaggerates differences between layers. The slab's free faces can set its gap. The melt's height is fixed by an assumed volume for each oxide, which the added thickness mostly repeats.", "note": "This is one small glass. Its step scatters from glass to glass by 0.6 to 1.2 V, depending on the layer, so only the mean of many is a prediction. A state's shares are as the DFT code divides it among the atoms, and another division would give other shares.", "zero_of_the_shifts": "The blank only adds HfO₂ to HfO₂, which should shift nothing, yet its vacuum step lies 0.41 ± 0.05 V from that of the stack with no layer, for an unknown cause. So the zero of these shifts is unsure by about that much, and those from the blank were mostly more negative than the measured ones.", "threshold_shift_of_all_cells_V": {"mean": -1.234, "standard_error": 0.091, "cells": 128, "mean_from_the_stack_with_no_layer": -0.824}, "r2SCAN": {"vacuum_step_hafnia_less_silica_eV": -0.397, "slab_gap_eV": 4.24, "highest_filled_state_shares": {"Si": 0.0, "O": 0.93, "Hf": 0.02, "Mg": 0.02, "Sr": 0.02}, "lowest_empty_state_shares": {"Si": 0.0, "O": 0.39, "Hf": 0.6, "Mg": 0.0, "Sr": 0.0}, "threshold_shift_V": -0.952, "largest_force_left_eV_per_angstrom": 0.085, "dopants": {"Mg": {"effective_coordination_number": 4.52, "oxygen_bond_angstrom": 2.031, "share_of_its_oxygens_on_Si": 0.3, "share_of_its_oxygens_on_Hf": 0.83}, "Sr": {"effective_coordination_number": 5.42, "oxygen_bond_angstrom": 2.518, "share_of_its_oxygens_on_Si": 0.6, "share_of_its_oxygens_on_Hf": 0.53}}, "Si_O_Si_bridges": 39, "oxygens_on_one_Si": 18, "O_O_bonds": 0}, "structure_from_the_learned_potentials": {"cell_angstrom": [10.5, 10.5, 30.0], "elements": "Si O Si Si Si O O O O Si O O Si O O O O O Si O O Si O O Si Si O Si O Si O O O O Si O O Si O Si O O O Si Si O Si Si Si O Si O O O Si O O O O O O O O Si O O O O O Si O O O Hf Hf Hf Hf Hf Hf O Hf O Hf O O O O O Hf Hf O O O O Hf O O O Hf O O O O O Hf O O O O Hf Hf Hf Hf O O O O O O O O Hf O Hf O O O Hf O O O O Hf O O O O Hf O Hf O O Hf O O O Mg Mg O Sr O O O Sr Mg Sr O O Mg Sr Mg O Sr O Mg O O Sr", "tags": "111101100011101111100011001001100010010001111001001111000110010000110111121221211111212122211222211112121211212212112211112112211122112222221222111111111111111111111111", "positions_angstrom": [[0.516, 6.919, 11.227], [10.227, 6.931, 17.853], [8.423, 10.421, 11.364], [2.657, 7.896, 9.573], [8.864, 7.868, 6.601], [9.26, 4.021, 10.546], [1.902, 7.795, 11.006], [5.533, 2.681, 6.938], [7.373, 4.471, 6.298], [2.384, 2.802, 9.154], [0.287, 7.817, 15.42], [0.959, 5.456, 10.595], [5.736, 4.856, 11.944], [10.433, 10.126, 8.829], [5.831, 2.217, 14.129], [8.822, 0.999, 10.125], [9.938, 7.579, 10.175], [3.188, 1.576, 9.889], [8.4, 7.669, 9.722], [9.747, 3.645, 5.649], [7.304, 3.575, 8.742], [9.928, 2.061, 6.03], [6.541, 6.136, 12.526], [8.879, 5.909, 15.878], [4.35, 5.27, 9.058], [6.373, 3.944, 7.449], [3.219, 9.431, 9.514], [0.784, 9.171, 7.817], [3.167, 4.187, 8.939], [9.17, 2.268, 15.477], [0.025, 3.151, 15.492], [6.188, 0.344, 5.92], [8.029, 0.079, 7.765], [1.421, 7.861, 8.502], [0.331, 4.035, 11.032], [2.064, 2.247, 7.69], [4.922, 0.519, 8.272], [4.189, 9.869, 12.532], [10.311, 8.581, 6.68], [8.949, 4.845, 6.431], [3.718, 6.763, 9.138], [0.429, 3.688, 12.57], [9.731, 10.106, 12.212], [8.449, 4.658, 9.3], [4.166, 0.259, 9.69], [1.906, 10.106, 7.134], [2.13, 1.106, 6.557], [7.064, 2.286, 13.118], [5.07, 1.144, 6.772], [5.334, 5.141, 7.79], [1.762, 6.963, 15.475], [1.363, 5.385, 15.5], [4.864, 0.076, 11.122], [7.847, 6.092, 9.867], [7.746, 10.481, 6.159], [3.649, 1.097, 5.974], [9.071, 6.394, 5.926], [5.17, 4.935, 10.421], [4.501, 4.892, 13.017], [9.815, 1.931, 7.658], [0.899, 1.515, 5.559], [6.745, 3.542, 12.087], [9.45, 4.824, 7.988], [9.256, 0.728, 8.597], [8.181, 7.773, 8.086], [7.981, 8.925, 5.719], [2.634, 10.315, 12.664], [7.432, 0.867, 12.336], [8.751, 1.072, 5.442], [9.543, 7.311, 16.418], [7.846, 9.027, 10.546], [1.074, 2.89, 10.094], [2.324, 7.356, 16.944], [6.998, 9.044, 24.129], [6.551, 6.922, 16.589], [8.748, 6.46, 23.03], [5.246, 1.209, 23.027], [3.39, 4.764, 20.458], [5.246, 6.458, 23.031], [8.466, 9.138, 20.142], [7.166, 5.044, 20.226], [3.74, 0.73, 18.714], [8.442, 2.163, 18.905], [3.458, 6.128, 19.014], [1.745, 10.339, 24.498], [6.637, 3.392, 19.154], [0.001, 5.052, 22.551], [1.655, 6.223, 20.789], [10.497, 9.047, 24.13], [1.746, 6.459, 23.034], [10.493, 10.301, 22.546], [1.727, 0.573, 20.795], [1.725, 3.567, 20.808], [3.495, 10.296, 22.543], [10.497, 3.795, 24.132], [6.998, 2.322, 22.74], [1.744, 2.645, 24.555], [5.303, 5.829, 20.829], [4.897, 6.925, 13.751], [4.908, 10.363, 13.891], [8.875, 6.17, 20.821], [8.748, 7.896, 24.557], [6.951, 0.812, 18.749], [5.246, 10.337, 24.5], [6.875, 10.235, 20.475], [10.498, 7.577, 22.74], [2.663, 0.066, 15.986], [8.306, 2.819, 14.101], [8.745, 10.338, 24.504], [3.632, 10.223, 20.432], [8.748, 1.209, 23.029], [3.497, 9.045, 24.128], [10.263, 10.278, 20.394], [1.746, 7.899, 24.558], [5.343, 8.956, 20.406], [5.246, 8.02, 17.461], [6.999, 10.295, 22.544], [3.496, 7.571, 22.742], [10.142, 1.039, 18.83], [0.394, 8.534, 19.751], [6.313, 7.845, 14.806], [5.251, 2.015, 18.238], [10.496, 2.329, 22.737], [4.081, 1.202, 15.228], [7.108, 6.378, 18.709], [6.998, 7.572, 22.74], [8.744, 5.087, 24.501], [1.716, 7.313, 18.892], [8.609, 1.084, 20.922], [3.038, 8.766, 19.144], [5.247, 2.645, 24.554], [3.493, 5.044, 22.548], [0.179, 4.715, 20.434], [4.776, 2.913, 16.559], [6.994, 5.046, 22.546], [3.496, 2.322, 22.74], [5.245, 5.086, 24.504], [3.495, 3.793, 24.131], [8.748, 2.646, 24.557], [1.744, 1.211, 23.026], [5.21, 1.028, 20.936], [5.247, 7.896, 24.554], [6.997, 3.793, 24.129], [1.746, 5.088, 24.51], [8.285, 8.285, 16.656], [3.074, 2.9, 14.676], [1.42, 3.759, 14.253], [10.334, 4.704, 16.744], [5.317, 5.595, 15.613], [3.383, 4.847, 17.025], [4.516, 8.29, 12.37], [9.306, 0.694, 15.292], [0.794, 4.575, 18.485], [8.762, 5.328, 13.406], [3.862, 9.549, 17.318], [1.764, 2.122, 18.721], [10.441, 6.801, 12.677], [2.928, 7.263, 14.422], [8.946, 7.502, 19.321], [1.121, 0.346, 11.017], [5.023, 7.353, 19.331], [8.508, 2.704, 16.937], [0.8, 10.047, 14.422], [3.893, 3.416, 19.104], [4.871, 3.846, 14.698], [8.958, 3.737, 20.063], [5.297, 0.448, 16.681], [7.083, 10.091, 15.282]]}, "structure_after_r2SCAN": {"cell_angstrom": [10.5, 10.5, 30.0], "elements": "Si O Si Si Si O O O O Si O O Si O O O O O Si O O Si O O Si Si O Si O Si O O O O Si O O Si O Si O O O Si Si O Si Si Si O Si O O O Si O O O O O O O O Si O O O O O Si O O O Hf Hf Hf Hf Hf Hf O Hf O Hf O O O O O Hf Hf O O O O Hf O O O Hf O O O O O Hf O O O O Hf Hf Hf Hf O O O O O O O O Hf O Hf O O O Hf O O O O Hf O O O O Hf O Hf O O Hf O O O Mg Mg O Sr O O O Sr Mg Sr O O Mg Sr Mg O Sr O Mg O O Sr", "tags": "111101100011101111100011001001100010010001111001001111000110010000110111121221211111212122211222211112121211212212112211112112211122112222221222111111111111111111111111", "positions_angstrom": [[0.463, 6.837, 11.224], [9.848, 6.062, 17.63], [8.42, 10.292, 11.273], [2.625, 7.874, 9.595], [8.864, 7.868, 6.601], [9.214, 4.03, 10.532], [1.836, 7.718, 11.003], [5.533, 2.681, 6.938], [7.373, 4.471, 6.298], [2.384, 2.802, 9.154], [-0.086, 7.193, 15.32], [0.97, 5.344, 10.728], [5.624, 4.526, 11.88], [10.433, 10.126, 8.829], [5.609, 1.809, 13.919], [8.788, 0.971, 10.111], [9.926, 7.405, 10.093], [3.205, 1.573, 9.907], [8.388, 7.591, 9.692], [9.747, 3.645, 5.649], [7.304, 3.575, 8.742], [9.928, 2.061, 6.03], [6.368, 5.78, 12.569], [8.536, 5.248, 15.607], [4.35, 5.27, 9.058], [6.373, 3.944, 7.449], [3.132, 9.43, 9.503], [0.784, 9.171, 7.817], [3.167, 4.187, 8.939], [8.936, 1.621, 15.301], [-0.183, 2.457, 15.489], [6.188, 0.344, 5.92], [8.029, 0.079, 7.765], [1.421, 7.861, 8.502], [0.276, 3.926, 11.004], [2.064, 2.247, 7.69], [4.922, 0.519, 8.272], [4.197, 9.508, 12.399], [10.311, 8.581, 6.68], [8.949, 4.845, 6.431], [3.718, 6.763, 9.138], [0.257, 3.348, 12.471], [9.777, 9.965, 12.032], [8.423, 4.658, 9.276], [4.139, 0.212, 9.672], [1.906, 10.106, 7.134], [2.13, 1.106, 6.557], [6.903, 1.933, 13.017], [5.07, 1.144, 6.772], [5.334, 5.141, 7.79], [1.413, 6.371, 15.287], [1.023, 4.794, 15.264], [4.856, -0.147, 11.062], [7.766, 6.055, 9.837], [7.746, 10.481, 6.159], [3.649, 1.097, 5.974], [9.071, 6.394, 5.926], [5.202, 4.812, 10.345], [4.283, 4.479, 12.802], [9.815, 1.931, 7.658], [0.899, 1.515, 5.559], [6.645, 3.228, 11.99], [9.45, 4.824, 7.988], [9.256, 0.728, 8.597], [8.181, 7.773, 8.086], [7.981, 8.925, 5.719], [2.699, 10.11, 12.668], [7.336, 0.578, 12.201], [8.751, 1.072, 5.442], [9.166, 6.609, 16.25], [7.832, 8.917, 10.497], [1.029, 2.854, 10.016], [1.984, 6.703, 16.758], [6.545, 8.171, 23.869], [6.12, 6.261, 16.468], [8.295, 5.586, 22.77], [4.793, 0.335, 22.767], [2.931, 3.925, 20.204], [4.793, 5.584, 22.771], [8.01, 8.308, 19.895], [6.73, 4.208, 19.971], [3.278, -0.079, 18.452], [8.011, 1.316, 18.667], [3.034, 5.324, 18.792], [1.292, 9.466, 24.238], [6.206, 2.551, 18.924], [-0.452, 4.178, 22.29], [1.224, 5.384, 20.563], [10.044, 8.173, 23.869], [1.293, 5.585, 22.774], [10.041, 9.427, 22.285], [1.265, -0.252, 20.536], [1.27, 2.702, 20.559], [3.042, 9.422, 22.283], [10.044, 2.921, 23.871], [6.545, 1.448, 22.479], [1.292, 1.771, 24.295], [4.862, 4.982, 20.574], [4.572, 6.503, 13.619], [4.967, 9.849, 13.765], [8.424, 5.324, 20.575], [8.295, 7.022, 24.296], [6.513, -0.024, 18.459], [4.793, 9.463, 24.24], [6.421, 9.408, 20.21], [10.045, 6.704, 22.479], [2.306, -0.57, 15.685], [8.163, 2.39, 13.994], [8.292, 9.464, 24.244], [3.178, 9.431, 20.185], [8.295, 0.336, 22.769], [3.044, 8.171, 23.868], [9.819, 9.442, 20.137], [1.294, 7.025, 24.298], [4.89, 8.148, 20.226], [4.841, 7.347, 17.357], [6.546, 9.421, 22.284], [3.043, 6.697, 22.482], [9.696, 0.172, 18.552], [-0.07, 7.681, 19.528], [5.896, 7.35, 14.776], [4.799, 1.225, 17.995], [10.043, 1.455, 22.476], [3.735, 0.562, 14.93], [6.69, 5.535, 18.45], [6.545, 6.698, 22.48], [8.291, 4.213, 24.241], [1.288, 6.492, 18.688], [8.16, 0.259, 20.648], [2.591, 7.941, 18.984], [4.794, 1.771, 24.294], [3.04, 4.17, 22.288], [-0.238, 3.877, 20.199], [4.334, 2.187, 16.319], [6.541, 4.172, 22.286], [3.043, 1.448, 22.48], [4.792, 4.212, 24.243], [3.042, 2.92, 23.871], [8.295, 1.772, 24.297], [1.291, 0.337, 22.766], [4.774, 0.222, 20.664], [4.794, 7.022, 24.294], [6.544, 2.919, 23.869], [1.294, 4.214, 24.25], [7.928, 7.562, 16.611], [2.778, 2.298, 14.325], [1.106, 3.142, 14.175], [10.003, 4.095, 16.602], [4.875, 5.026, 15.432], [2.977, 4.097, 16.816], [4.331, 7.905, 12.179], [9.071, 0.067, 14.981], [0.525, 3.864, 18.274], [8.63, 4.991, 13.187], [3.421, 8.826, 17.062], [1.298, 1.304, 18.382], [10.29, 6.774, 12.642], [2.541, 6.799, 14.221], [8.53, 6.676, 19.104], [1.157, 0.534, 11.17], [4.538, 6.57, 19.164], [8.134, 1.894, 16.716], [0.514, 9.265, 14.108], [3.436, 2.6, 18.845], [4.509, 3.301, 14.443], [8.556, 2.931, 19.737], [4.856, -0.246, 16.45], [6.847, 9.517, 15.395]]}, "run_times": ["melt and quench of 2 cells with the learned potential PET-MAD, 64 runs (168 atoms): 3,238 to 5,884 s each on 4 vCPUs (AMD EPYC, Intel Xeon).", "r²SCAN relaxation, 128 runs (168 atoms): 125 to 979 s each on 16 vCPUs (AMD EPYC, Intel Xeon).", "HSE06 single point, 4 runs (168 atoms): 448 to 914 s each on 16 vCPUs (AMD EPYC, Intel Xeon)."]}